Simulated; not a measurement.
{"formula": "Ca3Rh3Zn8", "space_group": "Immm", "property": "relaxed structure and formation energy", "method": {"name": "r²SCAN", "program": "dft", "known_error": "On alloys and other crystals with few anions or none in our tests, it missed measured formation enthalpies by 0.05 eV per atom and volumes by 1.5% on average. Its competing phases and elements may have used any of our builds. Put on one zero, their energies agreed within 0.13 meV per atom in nine of ten, but about one magnetic run in fifty ended in another state."}, "notes": ["A learned potential took the relaxation's first steps, and DFT finished it. No distortion of lower symmetry was looked for, except any that an order of spins or orbitals brings, so the crystal may be unstable against one.", "The hull is built from a list of measured and predicted phases of these elements, in the same method. Most of those were relaxed by a learned potential and then loosely by DFT, which in a few left the potential's cell as it was.", "In our tests the cohesive energies of 22 transition metals missed by 0.4 eV per atom on average, and a compound carries its elements' errors in proportion.", "The states at the Fermi level are averaged over about 0.1 eV.", "A label such as Ca1 counts that element's sites, in the structure's order.", "The formation energy is relative to fcc Ca, fcc Rh and hcp Zn.", "Our list of phases has no other structure of this formula, so none was compared."], "structure": {"cell": {"a": 4.25, "b": 9.541, "c": 12.359}, "sites": [["Ca", "2a", 0, 0, 0], ["Ca", "4i", 0, 0, 0.3294], ["Rh", "2d", 0.5, 0, 0.5], ["Rh", "4h", 0, 0.2198, 0.5], ["Zn", "8l", 0, 0.2778, 0.1167], ["Zn", "8l", 0, 0.3584, 0.3273]], "relaxed_in": "r²SCAN", "before_relaxation": {"source": "a calculated one from the Alexandria database", "space_group": "Immm", "cell": {"a": 4.308, "b": 9.667, "c": 12.459}, "sites": [["Ca", "2a", 0, 0, 0], ["Ca", "4i", 0, 0, 0.3317], ["Rh", "2d", 0.5, 0, 0.5], ["Rh", "4h", 0, 0.2216, 0.5], ["Zn", "8l", 0, 0.2775, 0.1169], ["Zn", "8l", 0, 0.3606, 0.3268]]}}, "values": {"formation_energy_eV_per_atom": -0.385, "energy_above_hull_meV_per_atom": 70, "cohesive_energy_eV_per_atom": 2.84, "band_gap_eV": 0.0, "states_at_fermi_level_per_eV_per_atom": 0.39, "unenhanced_sommerfeld_coefficient_mJ_per_K2_per_mol_of_atoms": 0.93, "density_g_per_cm3": 6.31, "volume_Å3_per_atom": 17.9, "magnetic_order": "none", "dimensions_of_bonding": 3, "is_polar": false, "nearest_neighbours_Å": {"Rh–Zn": 2.51, "Ca–Rh": 2.97, "Ca–Zn": 3.02}, "neighbours": {"Ca1": "12 Zn (4 at 3.02 and 8 at 3.30 Å) and 4 Rh at 3.42 Å", "Ca2": "4 Rh (2 at 2.97 and 2 at 2.99 Å) and 10 Zn (4 at 3.07, 4 at 3.18 and 2 at 3.42 Å)", "Rh1": "4 Zn at 2.56 Å, 4 Rh at 2.99 Å and 4 Ca at 2.99 Å [distorted cuboctahedron]", "Rh2": "6 Zn (2 at 2.51 and 4 at 2.57 Å), 4 Ca (2 at 2.97 and 2 at 3.42 Å) and 2 Rh at 2.99 Å", "Zn1": "3 Rh (1 at 2.56 and 2 at 2.57 Å), 4 Zn (2 at 2.59, 1 at 2.71 and 1 at 2.88 Å) and 3 Ca (1 at 3.02 and 2 at 3.07 Å)", "Zn2": "1 Rh at 2.51 Å, 4 Zn (2 at 2.59, 1 at 2.70 and 1 at 2.71 Å) and 5 Ca (2 at 3.18, 2 at 3.30 and 1 at 3.42 Å)"}, "lowest_mixture_of_other_formulas": [{"formula": "CaRh2Zn3", "space_group": "P6/mmm", "share_of_atoms": 0.643, "formation_energy_eV_per_atom": -0.538, "structure_is_by_analogy": true}, {"formula": "CaZn2", "space_group": "Imma", "share_of_atoms": 0.286, "formation_energy_eV_per_atom": -0.318, "structure_is_from": "the Materials Project"}, {"formula": "CaZn5", "space_group": "P6/mmm", "share_of_atoms": 0.071, "formation_energy_eV_per_atom": -0.263, "structure_is_from": "the Materials Project"}], "energy_above_that_mixture_meV_per_atom": 70}, "notes_on_the_results": {"notes": ["No lower state came from starting with parallel or opposed spins."]}, "run_times": {"relaxation_and_ground_state": ["The learned potential PET-MAD, first guess at the structure, which DFT may not use (14 atoms): 14 s on 4 vCPUs (AMD EPYC).", "r²SCAN single point, 9 runs (14 atoms): from 11 s (135 k-points, light settings) to 36 s (135 k-points, spin-polarised, light settings) on 4 vCPUs (AMD EPYC), summing to 3.5 min.", "r²SCAN single point, 4 runs: from 14 s (14 atoms, 400 k-points) to 26 s (28 atoms, 72 k-points, spin-polarised, light settings) on 16 vCPUs (AMD EPYC), summing to 75 s.", "r²SCAN relaxation, 2 runs (14 atoms): 10 s (160 k-points, 6 steps) and 17 s (400 k-points, 4 steps) on 16 vCPUs (AMD EPYC).", "r²SCAN single point with band energies (14 atoms, 192 k-points, bands at 166 k-points): 21 s on 16 vCPUs (AMD EPYC).", "Together these used 48 vCPU-minutes."]}}